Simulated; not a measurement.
{"formula": "Cd4Te3S", "space_group": "Pmn2_1", "property": "point defect", "of": {"defect": "Te on Cd's site", "site": ["Cd", "2a", 0, 0.8262, 0.4629]}, "method": {"name": "r²SCAN+rVV10 supercell at one k-point, searched from several starting structures in PBEsol, corrected for its size, and set against HSE06's band edges", "program": "VASP 6.6.1, with our DFT code for the band edges and the permittivity, and pydefect 0.10.1 for the correction"}, "notes": ["Charges from +4 to −2 were calculated, in a supercell of 48 atoms whose images lie 10.7 Å apart. There, at one mean-value k-point, away from Γ, VASP relaxed 32 defect structures with PBEsol, and then, with r²SCAN+rVV10, the best at each charge that the defect held. A relaxation stops, often at its first step in the second functional, once it is predicted to gain under 4 meV more in the first or 8 meV in the second, and that gain is counted. One that runs out of steps may have up to 50 meV left. The size correction (after Kumagai and Oba) uses a static permittivity of 9.9 to 10.5 by axis. Of three sites it is on the one that is lowest at a charge of +4, by 0.08 and 0.11 eV in PBEsol. Its other charges were started only there, and on another site its levels may differ.", "The remaining notes are on the crystal's structure and ground state.", "The gap in r²SCAN+rVV10 is typically 20 to 30% too narrow, by our tests.", "With spin–orbit coupling a gap in r²SCAN+rVV10 is usually too narrow, so it needn't be nearer the real one than the gap without."], "caution": "Some of these results are doubtful; see the notes after them.", "values": {"host_band_gap_eV": 1.64, "stable_charges": [2, 1, 0, -1, -2], "transition_levels": [{"charges": "+2/+1", "above_valence_band_eV": 0.14, "below_conduction_band_eV": 1.5}, {"charges": "+1/0", "above_valence_band_eV": 0.6, "below_conduction_band_eV": 1.04}, {"charges": "0/-1", "above_valence_band_eV": 1.44, "below_conduction_band_eV": 0.2}, {"charges": "-1/-2", "above_valence_band_eV": 1.47, "below_conduction_band_eV": 0.17}], "formation_energy_with_fermi_level_at_valence_band_top_eV": {"+2": 0.71, "+1": 0.85, "0": 1.45, "-1": 2.89, "-2": 4.36}, "formation_energy_with_fermi_level_in_mid_gap_eV": 1.45, "growth_for_these_energies": {"favours_the_defect": "most", "chemical_potentials_from_elements_at_0_K_eV": {"Te": 0.0, "Cd": -1.03}, "in_equilibrium_with": ["the phases into which the crystal would decompose, in its place", "elemental Te", "solid CdTe from the Materials Project"]}, "opposite_growth": {"chemical_potentials_from_elements_at_0_K_eV": {"Te": -1.03, "Cd": 0.0}, "in_equilibrium_with": ["the phases into which the crystal would decompose, in its place", "elemental Cd", "solid CdTe from the Materials Project"], "adds_to_formation_energy_eV": 2.07}, "unpaired_electrons": {"+2": 0, "+1": 1, "0": 0, "-1": 1, "-2": 0}, "capture_of_a_carrier": {"charge_before": 1, "captures": "electron", "zero_phonon_line_eV": 1.04, "relaxation_energy_eV": 0.38, "mean_phonon_energy_meV": 15, "huang_rhys_factor": 26.2, "classical_barrier_to_nonradiative_capture_eV": 0.28, "emission_peak_if_radiative_eV": 0.66, "emission_width_at_300_K_eV": 0.34}}, "structure": {"cell": {"a": 8.967, "b": 7.758, "c": 7.35}, "sites": [["Cd", "2a", 0, 0.1373, 0], ["Cd", "2a", 0, 0.8262, 0.4629], ["Cd", "4b", 0.2339, 0.6756, 0.0019], ["Te", "2a", 0, 0.1593, 0.6167], ["Te", "4b", 0.248, 0.3298, 0.1184], ["S", "2a", 0, 0.8284, 0.1166]], "relaxed_in": "r²SCAN+rVV10", "starting_structure": "a calculated one from the Alexandria database"}, "ground_state": {"method": "r²SCAN+rVV10", "program": "our DFT code", "energy_above_hull_meV_per_atom": 14, "magnetic_order": "none"}, "notes_on_the_results": {"notes": ["Aligned by the mean electrostatic potential, HSE06's valence-band top lies 0.24 eV below r²SCAN+rVV10's, and its conduction-band bottom 0.19 eV above r²SCAN+rVV10's, whose gap is 1.21 eV with the supercell's settings. These values leave out spin–orbit coupling, which narrows the ground state's gap by 0.19 eV. Unless it is said below, a deep level stays put while those edges move, so its depth changes by that edge's shift.", "At a charge of +2, it has 1 S at 2.72 Å and 3 Te at 2.90 to 2.93 Å, where Cd had 1 S at 2.54 Å and 3 Te at 2.81 Å. At a charge of +1, with one unpaired electron and 85% of the atoms' spin on two Te, it has 1 S at 2.69 Å and 3 Te at 2.89 to 3.35 Å, where Cd had 1 S at 2.54 Å and 3 Te at 2.81 Å, and lies 0.6 Å off the site. At a charge of 0, it has 1 S at 2.69 Å and 2 Te at 2.89 Å, where Cd had 1 S at 2.54 Å and 3 Te at 2.81 Å (of which 1 Te is now 3.65 Å away), and lies 1.0 Å off the site. At a charge of −1, with one unpaired electron and 71% of the atoms' spin on two Te, it has 1 S at 2.62 Å, 2 Te at 2.98 to 3.29 Å and 1 Cd at 3.08 Å, where Cd had 1 S at 2.54 Å and 3 Te at 2.81 Å (of which 1 Te is now 3.68 Å away), and lies 1.2 Å off the site, and one S atom has moved 0.8 Å away from the defect's site. At a charge of −2, it has 1 S at 2.51 Å, 1 Cd at 2.76 Å and 1 Te at 3.15 Å, where Cd had 1 S at 2.54 Å and 3 Te at 2.81 Å (of which 2 Te are now 3.70 to 3.74 Å away), and lies 1.6 Å off the site, and one S atom has moved 1.2 Å away from the defect's site.", "These energies put the crystal 14 meV per atom above its competing phases of other formulas, which is within the functional's error, so it is taken as level with them, which narrows the chemical potentials' range or fixes them.", "At a charge of +1 the defect can capture an electron from the conduction-band bottom, which frees 1.04 eV. The atoms then move, by 5.8 amu^½ Å in mass-weighted distance, and give 0.38 eV to phonons, so the emission peaks at 0.66 eV. Of that relaxation, 0.07 eV is the correction for the cell's size, mostly for the ions' polarisation beyond it. The motion and its forces are only those within the cell. By the forces that set off that motion, the phonons' mean energy is 15 meV, and so the Huang–Rhys factor is 26. That makes the band 0.18 eV wide at half its height in the cold, and 0.34 eV at 300 K. The two states' parabolas cross 0.28 eV up, which is the classical barrier to capture without light. Any error in HSE06's gap passes into these energies. Stiff modes rule the phonons' mean energy, so the Huang–Rhys factor is a lower bound. In our tests in GaN, this method's emission peaks were 0.15 to 0.9 eV too low.", "That near the valence-band top, and at so high a charge, (+2/+1) may not lie in the gap at all, given the error of the correction for the cell's size. That near the conduction-band bottom, and at so high a charge, (−1/−2) may not lie in the gap at all, given the error of the correction for the cell's size.", "The level (+2/+1) lies inside r²SCAN's own valence band, and would leave the gap if it moved with that edge to HSE06's. The level (−1/−2) lies inside r²SCAN's own conduction band, and would leave the gap if it moved with that edge to HSE06's. The charge −1 is stable by only 0.02 eV, which is within this method's error, so it may not be stable at all. Only the nearest neighbours are listed, so longer bonds may be left out.", "The remaining notes are on the crystal's structure and ground state.", "The ground state's band edges weren't searched for again with spin–orbit coupling, so its gap with that may be too wide."], "on_the_method": {"known_error": "This sort of defect wasn't checked systematically, but donors' levels deeper than 0.1 eV were 0.4 eV from measured ones on average, and anion vacancies' 0.6 eV; formation energies were 0.5 eV off for Schottky and Frenkel pairs, nearly all in halides, and a like calculation of neutral oxygen vacancies was 0.8 eV off."}}, "run_times": {"this_property": ["Our DFT code, r²SCAN single point, 2 runs (16 atoms): 22 s (3×3×3 k-mesh) and 55 s (96 k-points) on 4 vCPUs (AMD EPYC).", "Our DFT code, r²SCAN single point with band energies (16 atoms, 3×3×3 k-mesh, bands at 57 k-points): 32 s on 16 vCPUs (AMD EPYC).", "Our DFT code, r²SCAN single point with band energies (16 atoms, 3×3×3 k-mesh, bands at 4 k-points): 27 s on 4 vCPUs (AMD EPYC).", "Our DFT code, HSE06 single point (16 atoms, 36 k-points): 2.6 min on 32 vCPUs (AMD EPYC).", "Our DFT code, r²SCAN single point with band energies (16 atoms, 54 k-points, bands at 4 k-points): 31 s on 4 vCPUs (AMD EPYC).", "Our DFT code, r²SCAN DFPT Γ-point phonons, permittivity and Born charges with their ground state (16 atoms, 54 k-points, 250-point k-mesh for the density and further k-points of its own for the field's response): 7.2 min on 16 vCPUs (AMD EPYC).", "pydefect, finite-size charge corrections, 30 runs: 2 to 3 s each on 4 vCPUs, summing to 64 s.", "Its runs, timed or not, include those on the perfect crystal, and any on an element, but not those behind its hull of competing phases."]}}